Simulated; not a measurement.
{"formula": "LiTl2MoF6", "space_group": "Fm-3m", "property": "refractive index and optical absorption", "method": {"name": "r²SCAN+U by independent particles, moved to HSE06's gap, without excitons, local fields, phonons or spin–orbit coupling", "program": "dft", "known_error": "We have no test on magnets, and in our tests on 54 other crystals with direct gaps over 1.2 eV, it missed the refractive index measured below the gap by 3% on average."}, "notes": ["In a magnet one shift for all transitions is crude, and those within an ion's own shell, which colour many such crystals, are missing. With Tl, spin–orbit coupling could lower the edge by anything from almost nothing to about 1.2 eV, and no value from this spectrum is corrected for that. If p, d or f levels of Tl form a band edge, spin–orbit coupling mixes them, which can brighten a weak or forbidden transition, though not one that parity forbids.", "Spin–orbit coupling, which is left out, may change the gap and this spectrum.", "The onsets share the error of HSE06's gap. In our one test on a magnet of a 4d or 5d metal HSE06's gap was about 2 eV wider than the measured one, and in 44 magnetic insulators of 3d metals it missed by 0.7 eV on average.", "The remaining notes are on the crystal's structure and ground state.", "The gap in r²SCAN+U may be too narrow, but a U on Mo or W can also open a gap in a crystal that is really a metal.", "r²SCAN+U can choose the wrong magnetic order, or give one to a crystal that really has none."], "caution": "The crystal's structure or ground state is in some doubt; see the notes after the results.", "structure": {"cell": {"a": 8.361}, "sites": [["Li", "4a", 0, 0, 0], ["Tl", "8c", 0.25, 0.25, 0.25], ["Mo", "4b", 0.5, 0.5, 0.5], ["F", "24e", 0.2518, 0, 0]], "relaxed_in": "r²SCAN+U (U = 2.7 eV on Mo)", "starting_structure": "a calculated one from the Alexandria database"}, "values": {"refractive_index_at_long_wavelengths": 1.86, "electronic_permittivity": 3.44, "refractive_index_at_589_nm": 1.9, "abbe_number": 28, "onset_of_direct_absorption_at_1_per_μm_eV": 4.66, "onset_above_band_gap_eV": 1.21, "onset_of_direct_absorption_at_10_per_μm_eV": 4.9, "direct_absorption_at_589_nm_per_μm": 0, "efficiency_of_an_ideal_solar_cell_0.5_μm_thick_by_direct_absorption_percent": 0.0}, "ground_state": {"method": "r²SCAN+U", "program": "dft", "energy_above_hull_meV_per_atom": 0, "magnetic_order": "ferromagnetic", "kind_of_order_is_decided_in_this_method": false}, "notes_on_the_results": {"notes": ["Every transition is moved down by 0.05 eV, which makes the least direct gap 3.46 eV, as in HSE06. That is also its band gap.", "The transition across r²SCAN+U's least direct gap, at X, is forbidden or nearly so: its Kane energy 2|p|²/m is under 0.01 eV. The first transition at that point whose mean Kane energy is 1 eV or more lies 1.21 eV higher.", "Direct absorption that is under 1 per μm, but can still matter in a thick piece, begins at the least direct gap of 3.46 eV.", "Up to 10 eV, the mean ε₂, smoothed by 0.1 eV, has a peak of 7.4 at 8.5 eV.", "The remaining notes are on the crystal's structure and ground state.", "The magnetic order is undecided, since the lowest states are too close to rank with confidence.", "The gap depends on the order: in r²SCAN+U and on the same k-points, another state, with opposed spins and no net moment, has a gap that is 0.06 eV wider."]}, "run_times": {"this_property": ["HSE06 single point, 2 runs (10 atoms, 4×4×4 k-mesh, spin-polarised): 14 to 15 s each on 16 vCPUs (AMD EPYC).", "PBEsol+U single point (10 atoms, 16 k-points, spin-polarised): 3 s on 4 vCPUs (AMD EPYC).", "r²SCAN+U single point with independent-particle optics (10 atoms, 432 k-points, 81 bands, k·p interpolation between the k-points, spin-polarised): 38 s on 4 vCPUs (AMD EPYC).", "r²SCAN+U single point with independent-particle optics (10 atoms, 432 k-points, 1 k-point for the optics, 24 empty bands, spin-polarised): 27 s on 4 vCPUs (AMD EPYC).", "Together these used 12 vCPU-minutes."]}}